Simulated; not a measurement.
{"fragment": "SiH3F", "formula": "SiH3F", "face": "W(110)", "about": "Part of a network of reactions for the thermal atomic layer deposition of W on itself. The slab was cut from the crystal at rev-vdW-DF2's lattice (a = 3.172 Å), and is 6.7 Å thick, with its lowest 50% of atoms held. In rev-vdW-DF2's tests of this slab with Cl, CO and an adatom, a finer k-mesh than the energies' moved an energy of adsorption by up to 0.04 eV (2.1%), a wider cell (where the site was the same) by 0.010 eV (0.5%), and more held layers by 0.02 eV (0.8%), where the percentages are of those energies' mean size.", "method": "Plane-wave PAW DFT. rev-vdW-DF2 made the structures and vibrations, from starts that learned potentials proposed, and r²SCAN+rVV10, optB88-vdW and RPBE are single points on those structures. optB88-vdW is close kin to rev-vdW-DF2, so their agreement shows little, and RPBE has no dispersion, so it binds large fragments too weakly. A star marks what is adsorbed. Each fragment is alone in its cell on a clean face, where a film that grows is crowded and rough. Energies are electronic, with no zero-point energy unless they say so. The slab is W64, with its lowest 32 atoms held, in a cell of 1.14 nm² by 22.5 Å, with a dipole correction. Its k-mesh is 3×3 for structures and 3×3 for energies, which are extrapolated from a Gaussian smearing of 0.2 eV. Each energy had a search for lower electronic states. rev-vdW-DF2's also tested for a magnet, and the other methods have spin only where it found one. Free molecules and solids were relaxed in rev-vdW-DF2 too, in cells and meshes of their own, and each method has one cutoff for them and the slab. Atoms count as bonded within 1.22 times the sum of their covalent radii plus 0.1 Å, and hollows of different stacking aren't told apart. Wavenumbers are with the slab held still, so by the reduced mass the stretch of a bond to one of its atoms is too low, by up to about half where that atom is much the lighter.", "search": "The learned potential PET-MAD relaxed 40 starts, which were made by bringing the free molecule down onto the face, and as that could put its centre on the slab, 24 more that were docked. It then tried 16 changes to the lowest. Another learned potential relaxed 96 more starts. DFT relaxed 2 of the proposed structures.", "known_errors": ["Against 9 binding energies of H, O and small molecules on Ru, Rh and Ir, derived from measurements, the mean absolute error was 0.33 eV (29% of the mean size) in rev-vdW-DF2, 0.49 (43%) in r²SCAN+rVV10, 0.33 (29%) in optB88-vdW and 0.29 (25%) in RPBE. In rev-vdW-DF2, all of them were too strong. RPBE's error is mostly that of NH₃ and two alkanes, which it binds too weakly or not at all. In rev-vdW-DF2, 7 differences between them of over 0.2 eV (0.61 on average) were 25% off, and 100% had the right sign. So rev-vdW-DF2 missed our pass mark (0.2 eV and 25%, with differences under 50% off and 85% right in sign). Trends between faces are barely tested. No measured case had a halogen, a precursor or a large ligand, or was on Mo or a compound.", "A random 75 early fragments were searched again, about three times as hard and from another seed. In rev-vdW-DF2 that found a state over 0.1 eV lower (3% of a mean formation energy) in 6 of them, by at most 0.8 eV. The larger ones among them had had about 50 to 65 starts on PET-MAD, where later ones have 112."], "first_starts_that_became_something_else_on_PET-MAD": {"SiH2F* + H*": 18}, "adsorption_energy_eV": {"reaction": "SiH3F(g) → SiH3F*", "rev-vdW-DF2": -2.72, "r²SCAN+rVV10": -3.23, "optB88-vdW": -2.49, "RPBE": -2.13, "range": "1.10 eV, 42% of their mean size (0.74 eV without RPBE)", "signs": "agree"}, "formation_energy_eV": {"reaction": "HF(g) + SiH4(g) → SiH3F* + H2(g)", "rev-vdW-DF2": -3.82, "r²SCAN+rVV10": -4.38, "optB88-vdW": -3.65, "RPBE": -3.1, "range": "1.28 eV, 34% of their mean size (0.73 eV without RPBE)", "signs": "agree"}, "desorption": {"about": "Whole, by detailed balance with an ideal gas, assuming that every collision sticks with no barrier, on 15 sites a nm². It may react sooner. The adsorbate's atoms vibrate harmonically on a rigid slab, with imaginary modes and those under 50 cm⁻¹ raised to that, which understates the entropy of what is loosely bound.", "°C": [200, 300, 400], "rev-vdW-DF2_zero_point_change_on_adsorbing_eV": -0.04, "free_energy_of_adsorption_at_10_Pa_eV": {"rev-vdW-DF2": [-1.52, -1.27, -1.02], "r²SCAN+rVV10": [-2.03, -1.78, -1.53], "optB88-vdW": [-1.29, -1.04, -0.79], "RPBE": [-0.93, -0.68, -0.42]}, "log10_rate_constant_per_s": {"rev-vdW-DF2": [-12.1, -7.1, -3.6], "r²SCAN+rVV10": [-17.6, -11.6, -7.5], "optB88-vdW": [-9.7, -5.1, -1.9], "RPBE": [-5.8, -1.9, 0.8], "range": [11.8, 9.7, 8.3], "range_without_RPBE": [7.9, 6.5, 5.6]}}, "in_rev-vdW-DF2": {"bonded": "Si to 3 W; H to 1 W (×3)", "bonds_to_the_slab_Å": {"Si2–W(s)": [2.51, 2.51, 2.58], "H3–W(s)": [1.86], "H4–W(s)": [1.82], "H5–W(s)": [1.82]}, "own_bonds_Å": {"F1–Si2": 1.61, "Si2–H3": 1.73, "Si2–H4": 1.74, "Si2–H5": 1.74}, "bader_charge_e": -0.71, "bader_charges_e": {"F1": -0.85, "Si2": 1.68, "H3": -0.53, "H4": -0.51, "H5": -0.51}, "work_function_eV": {"clean": 5.02, "with_it": 5.17}, "d_band_centre_of_the_bonded_atoms_when_clean_eV": 0.0, "largest_move_of_a_slab_atom_Å": 0.1, "wavenumbers_cm-1": "91 127 253 276 295 356 370 564 861 1009 1016 1051 1504 1620 1626", "poses_and_their_eV_above_it_on_the_structures_mesh": [["Si to 3 W; H to 1 W (×3)", 0.0], ["F to 1 W; Si to 4 W; H to 1 W (×2)", 0.37]], "structure_Å": "F1 0.00 0.00 3.49; Si2 -0.15 0.11 1.89; H3 -1.56 1.10 1.92; H4 1.10 1.32 1.86; H5 -0.87 -1.47 1.86; W(s) -1.65 1.16 0.07; W(s) -0.67 -1.51 0.05; W(s) 1.20 1.13 0.05"}, "run_times": ["a search for a fragment's poses with the learned potential PET-MAD (69 atoms): 195 s on 16 vCPUs (AMD EPYC).", "relaxations with a learned potential, and not DFT (69 atoms): 11 s on one shared H100.", "rev-vdW-DF2 relaxation of a slab, 3 runs (64 to 69 atoms): 78 to 104 s each on 16 vCPUs (AMD EPYC, Intel Xeon).", "rev-vdW-DF2 single point on a slab, with a search for lower electronic states, 3 runs (64 to 69 atoms): 35 to 491 s each on 16 vCPUs (AMD EPYC, Intel Xeon).", "r²SCAN+rVV10 single point on a slab, with a search for lower electronic states, 2 runs (64 to 69 atoms): 196 to 223 s each on 16 vCPUs (Intel Xeon).", "optB88-vdW single point on a slab, with a search for lower electronic states, 2 runs (64 to 69 atoms): 46 to 75 s each on 16 vCPUs (AMD EPYC).", "RPBE single point on a slab, with a search for lower electronic states, 2 runs (64 to 69 atoms): 36 to 73 s each on 16 vCPUs (AMD EPYC, Intel Xeon).", "rev-vdW-DF2 force constants of an adsorbate by finite differences in the DFT code (69 atoms): 1,101 s on 16 vCPUs (AMD EPYC)."]}